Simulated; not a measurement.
{"formula": "Cs3Ac2US6", "space_group": "C2/m", "property": "relaxed structure and formation energy", "method": {"name": "r²SCAN+rVV10", "program": "dft", "known_error": "On compounds of Pa to Cm in our tests, with or without rVV10, it missed over 50 measured formation enthalpies by 0.07 to 0.08 eV per atom and 147 volumes by 2.2% on average."}, "notes": ["A learned potential took the relaxation's first steps, and DFT finished it. No distortion of lower symmetry was looked for, except any that an order of spins or orbitals brings, so the crystal may be unstable against one.", "The values with spin–orbit coupling rest on a further run, with no atom moved and the spins started along c. All the others leave it out. With Pa to Cm we haven't tested the coupling's effect on the formation energy against measurement, and it can differ much between functionals and between programs.", "The hull is built from a list of measured and predicted phases of these elements, in the same method. Most of those were relaxed by a learned potential and then loosely by DFT, which in a few left the potential's cell as it was.", "In our tests the cohesive energies of Th to Cm missed by up to 1 eV per atom.", "A label such as Cs1 counts that element's sites, in the structure's order.", "The formation energy is relative to bcc Cs, fcc Ac, α-U and orthorhombic S₈.", "Our list of phases has no other structure of this formula, so none was compared.", "A partly filled 5f shell has several states in r²SCAN, and a calculation can end in one that is up to 0.1 eV per atom above the lowest, with another gap and another ranking of the magnetic orders.", "The moments on uranium are the spins alone, without the orbital moment, which opposes the spin and is usually as large or larger. The real moments on uranium, and their order, may be quite different, or they may vanish.", "Actinium and uranium have no stable isotopes, so this crystal is radioactive.", "Its gap is called direct or indirect in the zone of the magnetic cell, which is twice as large as the crystal's primitive cell and folds its bands. r²SCAN puts the filled 5f levels of uranium too high and the empty ones too low, so the real gap may be much wider than r²SCAN's.", "Its two gaps alone don't show whether spin–orbit coupling has inverted the bands.", "With spin–orbit coupling a gap in r²SCAN+rVV10 is usually too narrow, unless the bands are inverted, so it needn't be nearer the real one than the gap without.", "r²SCAN+rVV10 can choose the wrong magnetic order, or give one to a crystal that really has none."], "values": {"formation_energy_eV_per_atom": -2.037, "energy_above_hull_meV_per_atom": 10, "cohesive_energy_eV_per_atom": 4.91, "band_gap_eV": 0.3, "gap_is_direct": true, "least_direct_gap_eV": 0.3, "density_g_per_cm3": 5.34, "volume_Å3_per_atom": 33.28, "magnetic_order": "antiferromagnetic", "kind_of_order_is_decided_in_this_method": true, "net_moment_μB_per_formula_unit": 0.0, "formation_energy_with_spin_orbit_eV_per_atom": -2.026, "band_gap_with_spin_orbit_eV": 0.17, "dimensions_of_bonding": 3, "is_polar": false, "nearest_neighbours_Å": {"U–S": 2.87, "Ac–S": 3.0, "Cs–S": 3.51}, "neighbours": {"Cs1": "6 S (4 at 3.51 and 2 at 3.61 Å) [CsS₆ octahedron, angles 74 to 106°]", "Cs2": "6 S (4 at 3.51 and 2 at 3.60 Å) [CsS₆ octahedron, angles 73 to 105°]", "Ac": "6 S at 3.00 Å [AcS₆ octahedron, angles 81 to 96°]", "U": "6 S at 2.87 Å [US₆ octahedron, angles 86 to 94°]", "S1": "1 U at 2.87 Å, 2 Ac at 3.00 Å and 3 Cs (2 at 3.51 and 1 at 3.61 Å)", "S2": "1 U at 2.87 Å, 2 Ac at 3.00 Å and 3 Cs (2 at 3.51 and 1 at 3.60 Å)"}, "lowest_mixture_of_other_formulas": [{"formula": "CsAcS2", "space_group": "P6_3/mmc", "share_of_atoms": 0.667, "formation_energy_eV_per_atom": -2.192, "structure_is_by_analogy": true}, {"formula": "CsUS2", "space_group": "P6_3/mmc", "share_of_atoms": 0.333, "formation_energy_eV_per_atom": -1.758, "structure_is_from": "Alexandria"}], "energy_above_that_mixture_meV_per_atom": 10}, "structure": {"cell": {"a": 7.564, "b": 13.117, "c": 8.437, "beta": 107.46}, "sites": [["Cs", "2a", 0, 0, 0], ["Cs", "4g", 0, 0.3313, 0], ["Ac", "4h", 0, 0.1664, 0.5], ["U", "2d", 0, 0.5, 0.5], ["S", "4i", 0.2445, 0, 0.6925], ["S", "8j", 0.2236, 0.34, 0.6913]], "relaxed_in": "r²SCAN+rVV10", "before_relaxation": {"source": "a calculated one from the Alexandria database", "space_group": "C2/m", "cell": {"a": 7.603, "b": 13.167, "c": 8.499, "beta": 107.37}, "sites": [["Cs", "2a", 0, 0, 0], ["Cs", "4g", 0, 0.3315, 0], ["Ac", "4h", 0, 0.1665, 0.5], ["U", "2d", 0, 0.5, 0.5], ["S", "4i", 0.2466, 0, 0.689], ["S", "8j", 0.2211, 0.3417, 0.6883]]}}, "notes_on_the_results": {"notes": ["Through its 6 S, Ac shares edges with 3 Ac and 3 U. Through its 6 S, U shares edges with 6 Ac. That count leaves out Cs."]}, "run_times": {"relaxation_and_ground_state": ["The learned potential PET-OMat, first guess at the structure, which DFT may not use (12 atoms): 7 s on 4 vCPUs (Intel Xeon).", "r²SCAN+rVV10 single point, 2 runs (12 atoms): 60 s (48 k-points, light settings) and 5.5 min (3×3×3 k-mesh, spin-polarised) on 4 vCPUs (Intel Xeon).", "r²SCAN+rVV10 single point, 12 runs (spin-polarised): from 1.8 min (24 atoms, 24 k-points, light settings) to 17 min (24 atoms, 64 k-points) on 16 vCPUs (Intel Xeon), summing to 60 min.", "r²SCAN+rVV10 relaxation, 3 runs (spin-polarised): from 4.2 min (12 atoms, 48 k-points, 5 steps) to 9.8 min (24 atoms, 24 k-points, 4 steps) on 16 vCPUs (Intel Xeon), summing to 20 min.", "r²SCAN+rVV10 single point with band energies, 4 runs (24 atoms, spin-polarised): from 5.2 min (20 k-points, bands at 12 k-points) to 10 min (64 k-points, bands at 84 k-points) on 16 vCPUs (Intel Xeon), summing to 33 min.", "r²SCAN+rVV10+SOC single point with band energies, 2 runs (24 atoms, 20 k-points): 44 min (bands at 12 k-points) and 2.1 h (with a search for the band edges over many further k-points) on 16 vCPUs (Intel Xeon).", "Together these used 76 vCPU-hours."]}}